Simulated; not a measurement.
{"formula": "Ta3Co3C", "space_group": "Fd-3m", "property": "vacancy", "of": {"defect": "C vacancy", "charge": 0}, "method": {"name": "r²SCAN supercell, relaxed in a fixed cell", "program": "dft", "known_error": "In 25 pure metals the vacancy's energy was 0.3 eV from the measured one on average and up to 1.1 eV off; no alloy or metallic compound was checked, and of magnetic compounds only two oxides, whose O vacancies were 0.3 and 0.9 eV too high."}, "notes": ["It is in a ferromagnetic supercell of 56 atoms that repeats every 8.0 Å.", "In the compound the chemical potential of C is at most its element's, and wherever it is lower, the vacancy costs less by as much.", "The values leave out spin–orbit coupling.", "The remaining notes are on the crystal's structure and ground state.", "r²SCAN puts the magnetic metals Cr, Fe and Co too low in energy beside many of their compounds, so one that has been made can seem unstable, most of all where that element is among its competing phases.", "r²SCAN can give a metal moments that are too large, or that the real one lacks, and can choose the wrong order."], "structure": {"origin_choice": 2, "cell": {"a": 11.317}, "sites": [["Ta", "48f", 0.4317, 0.125, 0.125], ["Co", "16c", 0, 0, 0], ["Co", "32e", 0.2025, 0.2025, 0.2025], ["C", "16d", 0.5, 0.5, 0.5]], "relaxed_in": "r²SCAN", "starting_structure": "a calculated one from the Materials Project"}, "values": {"formation_energy_with_its_atom_put_in_its_element_eV": 1.65, "the_same_with_no_atom_moved_eV": 1.82, "element_as": "graphite (space group P6_3/mmc)", "change_of_net_moment_muB": 0.0}, "ground_state": {"method": "r²SCAN", "program": "dft", "energy_above_hull_meV_per_atom": 57, "magnetic_order": "ferromagnetic"}, "notes_on_the_results": {"notes": ["Relaxing moves the nearest atoms: 6 Ta by 0.01 Å inwards on average.", "A learned potential (PET-OMat) gave DFT its first guess, and found no other low minimum by pushing the atoms around this vacancy."]}, "run_times": {"this_property": ["The learned potential PET-OMat, relaxations of a supercell with a vacancy (55 atoms, 1 defect position): 41 s on 16 vCPUs (AMD EPYC).", "r²SCAN relaxation in a fixed cell, 2 runs (25 k-points, spin-polarised, 5 steps): 63 s (56 atoms) and 78 s (55 atoms) on 16 vCPUs (AMD EPYC).", "r²SCAN single point, 4 runs (spin-polarised): from 41 s (55 atoms, 25 k-points) to 5.3 min (28 atoms, 392 k-points) on 16 vCPUs (AMD EPYC), summing to 15 min.", "r²SCAN single point (28 atoms, 50 k-points, spin-polarised): 41 s on 4 vCPUs (AMD EPYC).", "Together these used 4.8 vCPU-hours.", "Its runs, timed or not, include those on the perfect crystal, but not any shared ones behind its element's energy."]}}